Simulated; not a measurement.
{"formula": "AgScSe2", "space_group": "P-3m1", "property": "point defect", "of": {"defect": "Se vacancy"}, "method": {"name": "DD-RSH-CAM supercell at one k-point, with the atoms held where r²SCAN left them after a search in PBEsol, and corrected for its size", "program": "VASP 6.6.1, with our DFT code for the band gap and the permittivities, our DFT code for the step to the valence-band top, and pydefect 0.10.1 for the correction", "known_error": "Seven anion vacancies' levels were 0.2 eV from measured ones on average. Any check of this hybrid's levels against measurement, here or in the notes, used r²SCAN's step from the supercell's highest filled level to the valence-band top. None was repeated with the hybrid's own step, which is used here. That step is calculated in our DFT code, and is taken to be the same in VASP."}, "notes": ["Charges from +2 to 0 were calculated, in a supercell of 48 atoms whose images lie 10.2 Å apart. There, at one mean-value k-point, away from Γ, VASP relaxed seven defect structures with PBEsol, and then, with r²SCAN, the best at each charge that the defect held. A relaxation stops, often at its first step in the second functional, once it is predicted to gain under 4 meV more in the first or 8 meV in the second, and that gain is counted. One that runs out of steps may have up to 50 meV left. The size correction (after Kumagai and Oba) uses a static permittivity of 16 to 27 by axis.", "The remaining notes are on the crystal's structure and ground state.", "r²SCAN puts Cu's and Ag's filled d levels too high, so such a compound's gap is typically 0.6 to 1.1 eV too narrow, and can close."], "caution": "Some of these results are doubtful; see the notes after them.", "values": {"host_band_gap_eV": 1.71, "stable_charges": [2, 0], "further_charges_may_be_stable": true, "transition_levels": [{"charges": "+2/0", "above_valence_band_eV": 0.73, "below_conduction_band_eV": 0.99}]}, "structure": {"cell": {"a": 3.896, "c": 6.627}, "sites": [["Ag", "1a", 0, 0, 0], ["Sc", "1b", 0, 0, 0.5], ["Se", "2d", "1/3", "2/3", 0.2683]], "relaxed_in": "r²SCAN", "starting_structure": "a calculated one from the Materials Project"}, "ground_state": {"method": "r²SCAN", "program": "our DFT code", "energy_above_hull_meV_per_atom": 0, "magnetic_order": "none"}, "notes_on_the_results": {"notes": ["VASP then ran DD-RSH-CAM on three of the defect's structures and on the perfect cell, with the atoms held. Those are the states that were stable in r²SCAN or might become so, and the hybrid hasn't tested any other charge. The valence-band top is the perfect cell's highest level, moved by DD-RSH-CAM's own step from its k-point to the true top, and the gap of 1.7 eV is DD-RSH-CAM's by our DFT code. The step from the perfect cell's highest filled level to the valence-band top is 0.48 eV, by two DD-RSH-CAM runs in our DFT code on r²SCAN's structures: the perfect supercell at its one k-point, and the crystal's own cell on a k-mesh. Having only one k-point shifts that level, usually downwards through the exact exchange, and counting the step from it cancels that error. DD-RSH-CAM's share of exact exchange falls from 100% at short range to 10% at long range, which is the inverse of the crystal's electronic permittivity, and is half way between at 0.4 Å.", "As the Fermi level rises through the gap, the defect's charge goes from +2 to 0. (+2/0) lies 0.73 eV above the valence-band top and 0.99 eV below the conduction-band bottom. It takes more than one electron at once (negative U), and there the charge +1 lies 0.18 eV higher. No negative state was found to be stable in the gap.", "Counting from the valence-band top, the study from r²SCAN's energies, in HSE06's gap of 1.5 eV, has (+2/0) at 0.43 eV. That puts (+2/0) 1.09 eV below HSE06's conduction-band bottom.", "At a charge of +2, its 3 nearest Sc (at first 2.72 Å away) move about 0.25 Å outwards, and its 3 nearest Ag (at first 2.87 Å away) move about 0.05 Å outwards. At a charge of 0, its 3 nearest Sc (at first 2.72 Å away) move about 0.2 Å outwards, and its 3 nearest Ag (at first 2.87 Å away) move about 0.9 Å inwards.", "No run was made at a negative charge, since the search stops where PBEsol shows no level of the defect's own for more electrons, so such a state isn't ruled out."]}, "run_times": {"this_property": ["Our DFT code, r²SCAN DFPT permittivity and Born charges with their ground state (4 atoms, 196 k-points, 726-point k-mesh for the density and further k-points of its own for the field's response): 62 s on 4 vCPUs (AMD EPYC).", "Our DFT code, RPA@r²SCAN dielectric matrix at one q-point with its ground state (4 atoms, 9 k-points, 782 empty bands, 150 eV screening cutoff): 9 s on 4 vCPUs (AMD EPYC).", "Our DFT code, DD-RSH-CAM single point (4 atoms, 196 k-points): 15 s on 16 vCPUs (AMD EPYC).", "Our DFT code, DD-RSH-CAM's screened stand-in single point with band energies (4 atoms, 196 k-points, bands at 3 k-points): 43 s on 16 vCPUs (AMD EPYC).", "Our DFT code, r²SCAN single point (4 atoms, 144 k-points): 5 s on 4 vCPUs (AMD EPYC).", "Our DFT code, HSE06 single point with band energies (4 atoms, 196 k-points, bands at 3 k-points): 34 s on 16 vCPUs (AMD EPYC).", "Our DFT code, r²SCAN single point with band energies (4 atoms, 243 k-points, bands at 4 k-points): 5 s on 4 vCPUs (AMD EPYC).", "Our DFT code, r²SCAN DFPT Γ-point phonons, permittivity and Born charges with their ground state (4 atoms, 196 k-points, 405-point k-mesh for the density and further k-points of its own for the field's response): 72 s on 4 vCPUs (AMD EPYC).", "pydefect, finite-size charge corrections, 9 runs: 2 to 3 s each on 4 vCPUs, summing to 20 s.", "Our DFT code, DD-RSH-CAM single point of the perfect supercell for the step to the valence-band top (48 atoms, 1 k-point): 29 s on 16 vCPUs (Intel Xeon).", "Our DFT code, DD-RSH-CAM single point with band edges for the step to the valence-band top (4 atoms, 256 k-points): 9 s on 16 vCPUs (Intel Xeon).", "Its runs, timed or not, include those on the perfect crystal, and the semilocal search for the defect's structures."]}}